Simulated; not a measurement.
{"formula": "Li2USeS2", "space_group": "C2/m", "property": "band gap", "method": {"name": "HSE06, without phonons or spin–orbit coupling", "program": "dft", "known_error": "We have no test on such magnets, and in our tests on four magnetic dioxides of actinides HSE06 missed the measured gap by 0.3 eV on average."}, "notes": ["HSE06 with spin–orbit coupling isn't set up here for magnets.", "Spin–orbit coupling, which is left out, splits a partly filled f shell, and may change this gap markedly.", "Coordinates of k are in the reciprocal axes of the conventional cell.", "The remaining notes are on the crystal's structure and ground state.", "A partly filled 5f shell has several states in r²SCAN, and a calculation can end in one that is up to 0.1 eV per atom above the lowest, with another gap and another ranking of the magnetic orders.", "The ground state's moments on uranium are the spins alone, without the orbital moments that spin–orbit coupling brings. The real moments on uranium, and their order, may be quite different, or they may vanish.", "r²SCAN puts the filled 5f levels of uranium too high and the empty ones too low, which can close a gap, and then makes its magnetic order unreliable.", "r²SCAN can give a metal moments that are too large, or that the real one lacks, and can choose the wrong order."], "caution": "Some of these results are doubtful; see the notes after them.", "structure": {"cell": {"a": 6.814, "b": 11.936, "c": 6.626, "beta": 109.81}, "sites": [["Li", "2a", 0, 0, 0], ["Li", "2d", 0, 0.5, 0.5], ["Li", "4g", 0, 0.3241, 0], ["U", "4h", 0, 0.1704, 0.5], ["Se", "4i", 0.2497, 0, 0.7607], ["S", "8j", 0.2459, 0.1726, 0.2568]], "relaxed_in": "r²SCAN", "starting_structure": "a calculated one, made by putting other elements into a structure from the Materials Project or the Crystallography Open Database and relaxing it with the learned potential PET-OMat"}, "values": {"band_gap_eV": 2.22, "gap_type": "direct", "valence_top_at": "zone-boundary point k = (0, 1, 0)", "conduction_bottom_at": "zone-boundary point k = (0, 1, 0)", "least_direct_gap_eV": 2.22, "band_gap_with_spin_orbit_eV": null}, "ground_state": {"method": "r²SCAN", "program": "dft", "energy_above_hull_meV_per_atom": 0, "band_gap_eV": 0.0, "band_gap_with_spin_orbit_eV": 0.0, "magnetic_order": "ferromagnetic", "kind_of_order_is_decided_in_this_method": false}, "notes_on_the_results": {"notes": ["Both edges belong to the majority spin.", "HSE06's state is the lower of two that were found with the d or f orbitals filled differently, by 1 meV per atom.", "The structure was relaxed as a metal's, since r²SCAN leaves it no gap.", "The remaining notes are on the crystal's structure and ground state.", "The magnetic order is undecided, since the lowest states are too close to rank with confidence.", "The ground state's bands, in r²SCAN, touch or overlap only slightly, and that functional can close a real gap.", "Spin–orbit coupling takes the ground state's density of states at the Fermi level from 0.11 to 0.15 per eV per atom."]}, "run_times": {"this_property": ["HSE06 single point with band energies, 2 runs (12 atoms, 4×4×4 k-mesh, bands at 3 k-points, spin-polarised): 9.9 to 17 min each on 16 vCPUs (AMD EPYC).", "PBEsol+U single point, 2 runs (12 atoms, 12 k-points, spin-polarised): 21 to 28 s each on 4 vCPUs.", "PBEsol+U search for the lowest filling of the orbitals (12 atoms, 12 k-points, spin-polarised, light settings): 89 s on 4 vCPUs (AMD EPYC).", "Together these used 7.4 vCPU-hours."]}}